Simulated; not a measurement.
{"formula": "Ti3MnCo2", "space_group": "P4/mmm", "property": "plasma frequency and Fermi velocity", "method": {"name": "r²SCAN", "program": "The DFT code and BoltzTraP2 26.3.1", "known_error": "In our tests on 28 metals, its plasma frequencies missed the measured ones by 13% in the median and were mostly too high, most of all in the magnets Fe and FeSn, at 1.7 and 2.6 times the measured."}, "notes": ["BoltzTraP2 interpolated the bands from 234 irreducible k-points. The sums over the Fermi surface are at 300 K, without spin–orbit coupling. The plasma frequency is Drude's, unscreened. All electrons are taken to have one mean free path λ, which isn't calculated. Correlations that make electrons heavier are left out.", "These are the figures of the magnetic order that is given, and can change much with that order.", "The remaining notes are on the crystal's structure and ground state.", "r²SCAN puts the magnetic metals Cr, Fe and Co too low in energy beside many of their compounds, so one that has been made can seem unstable, most of all where that element is among its competing phases.", "r²SCAN can give a metal moments that are too large, or that the real one lacks, and can choose the wrong order."], "structure": {"cell": {"a": 2.973, "c": 8.926}, "sites": [["Ti", "1a", 0, 0, 0], ["Ti", "2g", 0, 0, 0.3395], ["Mn", "1d", 0.5, 0.5, 0.5], ["Co", "2h", 0.5, 0.5, 0.1646]], "relaxed_in": "r²SCAN", "starting_structure": "a calculated one from the Open Quantum Materials Database"}, "values": {"plasma_frequency_eV": 4.06, "rms_fermi_velocity_1e5_m_per_s": 4.35, "resistivity_times_mean_free_path_1e-16_ohm_m2": 13.5, "lowest_plasma_frequency_eV": 3.9, "highest_plasma_frequency_eV": 4.38, "resistivity_times_mean_free_path_along_best_axis_1e-16_ohm_m2": 11.3, "resistivity_times_mean_free_path_along_worst_axis_1e-16_ohm_m2": 14.9, "spin_polarisation_of_current_percent": 39}, "ground_state": {"method": "r²SCAN", "program": "dft", "energy_above_hull_meV_per_atom": 2, "magnetic_order": "ferromagnetic"}, "notes_on_the_results": {"notes": ["The plasma frequency is 3.90 eV in the ab plane and 4.38 along c, with a root mean square of 4.06.", "The resistivity times λ is 14.9 × 10⁻¹⁶ Ω m² in the ab plane and 11.3 along c, with a harmonic mean of 13.5.", "The mean plasma frequency is 3.39 eV for the majority spin and 2.24 eV for the minority spin, which add in squares. In these sums the two spins have 0.32 and 0.12 states per eV and atom, with root-mean-square velocities of 4.25 and 4.59 × 10⁵ m/s. With one relaxation time, the current's spin polarisation is 39%, in favour of the majority spin."]}, "run_times": {"this_property": ["r²SCAN single point with band energies (6 atoms, 1,152 k-points, bands at 105 k-points, spin-polarised): 28 s on 4 vCPUs (AMD EPYC).", "r²SCAN single point with band energies, 2 runs (6 atoms, 1,152 k-points, spin-polarised): 14 s (bands at 234 k-points) and 16 s (bands at 320 k-points) on 16 vCPUs (AMD EPYC).", "BoltzTraP2, band interpolation and Boltzmann transport, 2 runs (6 atoms): 7 s (11 bands, 105 irreducible k-points) and 7 s (13 bands, 234 irreducible k-points) on 4 vCPUs (AMD EPYC).", "Together these used 11 vCPU-minutes."]}}